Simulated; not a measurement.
{"formula": "MnAuSn2", "space_group": "P-3m1", "property": "optical response and colour of a metal", "method": {"name": "r²SCAN", "program": "dft", "known_error": "In our tests on 21 metals, its reflectance near 633 nm missed the measured one by 4 percentage points in the median, but by 19 to 28 in copper, TiN and AuAl₂, and in an earlier test by 38 in VN."}, "notes": ["The spectrum is that of independent particles, without local fields or spin–orbit coupling. The free electrons' damping isn't calculated, but taken as 0.1 eV. The transitions between bands are smeared by 0.1 eV, and their lifetimes, which would smooth peaks and dips, are left out.", "A reflectance is a flat surface's at normal incidence, and the colour is that of its mirror reflection in daylight. They and ε are means over polarisations. The film is free-standing and has that mean ε, and the sunlight is AM1.5G. The sphere is far smaller than the wavelength, and a value for a range is a mean over photon energy.", "r²SCAN puts the filled d bands of Au too high, so any transitions from them begin too low, in a true metal by some tenths of an eV. These are the figures of the magnetic order that is given, and can change much with that order. The plasma energy and colour can be far off if the moments are false.", "The lowest plasmon is taken as the first energy at which ε₁ rises through zero with an ε₂ under 2, or under 5 if that zero is sharp. The strongest peak of energy loss can lie far higher. Over 8 eV ε₁ often grazes zero, so the plasmon can be many eV wide, and another zero could have counted. Its energy hasn't been tested against measurement.", "The remaining notes are on the crystal's structure and ground state.", "r²SCAN puts grey tin, the reference for Sn, about 0.1 eV per atom too far below white tin, the metal (against the real difference in Mehl et al., arXiv:2010.07168). So a metal's formation energy can be about 0.1 eV too high for each Sn atom, as our fit to measured intermetallics also finds, with a wide scatter. That changes its energy above the hull only where elemental Sn is a competing phase.", "r²SCAN can give a metal moments that are too large, or that the real one lacks, and can choose the wrong order."], "values": {"unscreened_plasma_energy_of_free_electrons_eV": 5.1, "least_unscreened_plasma_energy_over_polarisations_eV": 4.2, "polarisation_of_plasmon_and_onset": "across c", "lowest_plasmon_eV": 13.63, "interband_onset_eV": null, "reflectance_percent": {"450 nm": 67, "550 nm": 69, "633 nm": 70, "650 nm": 71}, "permittivity_at_633_nm": {"ε1": -16, "ε2": 26}, "interband_ε2": {"0.5 eV": 75, "0.75 eV": 54, "1 eV": 45, "1.25 eV": 42, "1.5 eV": 43, "2 eV": 24, "3 eV": 10, "5 eV": 5.0}, "plasmonic_quality_−ε1/ε2_at_633_nm": 0.61, "colour_CIELAB": {"L*": 87, "a*": 0, "b*": 2, "C*": 2}, "sunlight_absorbed_by_an_opaque_piece_percent": 30, "daylight_through_a_10_nm_film_percent": 17, "width_of_hyperbolic_range_eV": 0.0, "absorption_of_a_small_sphere_in_water_um2_per_um3": {"400 to 700 nm": 13, "700 to 1350 nm": 3.3}, "mean_interband_ε2_from_800_to_2500_nm": 50}, "structure": {"cell": {"a": 4.327, "c": 5.414}, "sites": [["Mn", "1a", 0, 0, 0], ["Au", "1b", 0, 0, 0.5], ["Sn", "2d", "1/3", "2/3", 0.2522]], "relaxed_in": "r²SCAN", "starting_structure": "a guess, made by putting other elements into another crystal's structure, and relaxing or resizing it with learned potentials"}, "ground_state": {"method": "r²SCAN", "program": "dft", "energy_above_hull_meV_per_atom": 84, "magnetic_order": "antiferromagnetic"}, "notes_on_the_results": {"notes": ["The free electrons' plasma energy is 5.10 eV (5.5 across c and 4.2 along c). The plasmon is given for light polarised across c, where the crystal conducts best. With the transitions between bands, the lowest plasmon lies at 13.63 eV, where that polarisation's ε₁ rises through zero and ε₂, with the free electrons' part, is 0.86.", "For light polarised across c, the ε₂ of the transitions between bands is already over 1 at 0.3 eV, the lowest energy that is looked at, so no onset is given. A clear window, in which it stays under 1 just above the plasmon, is looked for only where the plasmon lies under 5 eV.", "At 633 nm, depending on the polarisation, it reflects 69% across c and 74% along c, a contrast of 5 points.", "The absorption of a small sphere of it in water has no strong, clear peak between 0.5 and 5 eV, but rises to 110 μm² per μm³ by 5 eV. The sphere's plasmon needs ε₁ near −3.5 and a small ε₂."]}, "run_times": {"this_property": ["r²SCAN single point with independent-particle optics (8 atoms, 1,458 k-points, 123 bands, k·p interpolation between the k-points, spin-polarised): 2.0 min on 16 vCPUs (AMD EPYC)."]}}